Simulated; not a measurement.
{"formula": "Ta3C2", "space_group": "R-3m", "property": "plasma frequency and Fermi velocity", "method": {"name": "r²SCAN", "program": "The DFT code and BoltzTraP2 26.3.1", "known_error": "In our tests on 28 metals, its plasma frequencies missed the measured ones by 13% in the median and were mostly too high, most of all in the magnets Fe and FeSn, at 1.7 and 2.6 times the measured."}, "notes": ["BoltzTraP2 interpolated the bands from 362 irreducible k-points. The sums over the Fermi surface are at 300 K, without spin–orbit coupling. The plasma frequency is Drude's, unscreened. All electrons are taken to have one mean free path λ, which isn't calculated. Correlations that make electrons heavier are left out."], "values": {"plasma_frequency_eV": 5.28, "rms_fermi_velocity_1e5_m_per_s": 7.42, "resistivity_times_mean_free_path_1e-16_ohm_m2": 13.3, "lowest_plasma_frequency_eV": 4.5, "highest_plasma_frequency_eV": 6.56, "resistivity_times_mean_free_path_along_best_axis_1e-16_ohm_m2": 8.98, "resistivity_times_mean_free_path_along_worst_axis_1e-16_ohm_m2": 17.5}, "structure": {"cell": {"a": 3.134, "c": 22.418}, "sites": [["Ta", "3a", 0, 0, 0], ["Ta", "6c", 0, 0, 0.2207], ["C", "6c", 0, 0, 0.3919]], "relaxed_in": "r²SCAN", "starting_structure": "a calculated one from the Alexandria database"}, "ground_state": {"method": "r²SCAN", "program": "dft", "energy_above_hull_meV_per_atom": 3, "magnetic_order": "none"}, "notes_on_the_results": {"notes": ["The plasma frequency is 4.50 eV in the ab plane and 6.56 along c, with a root mean square of 5.28.", "The resistivity times λ is 17.5 × 10⁻¹⁶ Ω m² in the ab plane and 8.98 along c, with a harmonic mean of 13.3."]}, "run_times": {"this_property": ["r²SCAN single point with band energies, 3 runs (5 atoms, 784 k-points): from 8 s (bands at 144 k-points) to 10 s (bands at 362 k-points) on 4 vCPUs (AMD EPYC), summing to 26 s.", "BoltzTraP2, band interpolation and Boltzmann transport, 2 runs (5 atoms, 4 bands): 6 s (362 irreducible k-points) and 8 s (144 irreducible k-points) on 4 vCPUs (AMD EPYC).", "Together these used 2.7 vCPU-minutes."]}}